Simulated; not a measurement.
{"formula": "C11H11ClNO5Re", "space_group": "Pc", "property": "spin–orbit splittings at the band edges", "method": {"name": "r²SCAN with spin–orbit coupling", "program": "dft", "known_error": "In our tests on 11 semiconductors with no atom heavier than tellurium, r²SCAN's split-off energies were typically 5% under the measured ones (in Carrier and Wei, arXiv:cond-mat/0403409), while its gaps are usually too narrow, and its spin splittings have had only one test against measurement (Sakano et al., arXiv:1205.3005)."}, "notes": ["The bands, and so the gap, were made self-consistent with spin–orbit coupling, with no atom moved.", "Coordinates of k are in the reciprocal axes of the conventional cell.", "The remaining notes are on the crystal's structure and ground state.", "In a crystal of molecules, the gap in r²SCAN+rVV10 was typically 35 to 45% narrower than by G₀W₀ in our tests."], "structure": {"cell": {"a": 6.563, "b": 8.203, "c": 12.267, "beta": 104.3}, "sites": [["N", "2a", -0.0001, 0.1936, -0.0023], ["H", "2a", 0.0372, 0.4174, 0.4208], ["H", "2a", 0.1035, 0.4709, 0.1627], ["H", "2a", 0.2894, 0.3112, 0.3387], ["H", "2a", 0.4103, 0.4196, 0.9563], ["H", "2a", 0.4774, 0.434, 0.2912], ["H", "2a", 0.5268, 0.2224, 0.3183], ["H", "2a", 0.5798, 0.4207, 0.5247], ["H", "2a", 0.5955, 0.3803, 0.0859], ["H", "2a", 0.684, 0.1855, 0.7372], ["H", "2a", 0.7981, 0.4793, 0.7448], ["H", "2a", 0.8228, 0.011, 0.9034], ["Re", "2a", 0.1389, 0.0372, 0.1397], ["C", "2a", 0.0585, 0.3509, 0.0029], ["C", "2a", 0.1992, 0.4129, 0.1119], ["C", "2a", 0.2647, 0.081, 0.7736], ["C", "2a", 0.345, 0.0487, 0.5706], ["C", "2a", 0.406, 0.3139, 0.289], ["C", "2a", 0.491, 0.4723, 0.0371], ["C", "2a", 0.7888, 0.2367, 0.8115], ["C", "2a", 0.8521, 0.3984, 0.8159], ["C", "2a", 0.8653, 0.1383, 0.904], ["C", "2a", 0.9822, 0.1525, 0.5936], ["C", "2a", 0.9874, 0.4566, 0.9135], ["O", "2a", 0.3048, 0.2741, 0.1735], ["O", "2a", 0.3376, 0.1572, 0.853], ["O", "2a", 0.3424, 0.471, 0.5977], ["O", "2a", 0.4704, 0.1047, 0.5298], ["O", "2a", 0.8896, 0.2719, 0.5643], ["Cl", "2a", 0.8862, 0.1799, 0.2279]], "relaxed_in": "r²SCAN+rVV10", "starting_structure": "a measured one from the Crystallography Open Database"}, "values": {"r²SCAN_gap_without_the_coupling_eV": 3.0, "r²SCAN_gap_with_the_coupling_eV": 2.9, "valence_top_at": "near k = (0, 0.25, 0)", "conduction_bottom_at": "zone-boundary point k = (0.5, 0.5, 0)", "valence_spin_splitting_meV": 4, "valence_spin_splitting_coefficient_α_eV_Å": "under 0.05", "conduction_spin_splitting_meV": 0, "conduction_spin_splitting_coefficient_α_eV_Å": "under 0.05"}, "ground_state": {"method": "r²SCAN+rVV10", "program": "dft", "energy_above_hull_meV_per_atom": 249, "magnetic_order": "none"}, "notes_on_the_results": {"notes": ["Without the coupling, the valence edge at the zone-boundary point k = (0, 0.5, 0) has three levels within 93 meV. With it, the second pair of levels there lies 16 meV lower than the first, and the third 234 meV lower. The closest fit to one threefold level has a split-off energy of 211 meV. That doesn't count as a value, since without the coupling another level lies only 5.6 meV beyond them, and may be among those pairs.", "Without the coupling, the conduction edge isn't a threefold level that lies clear of the other bands, so it gets no split-off energy.", "Spins at the valence edge: the band's two branches lie 4.1 meV apart. The edge lies 0.191 Å⁻¹ from Γ, where time reversal makes them meet, and 2.1 meV higher than the band there. Near Γ they have no splitting that is linear in k, or one with a coefficient under 0.05 eV Å. The fit gives about 0.029, which is too small to be resolved here.", "Spins at the conduction edge: the band's two branches lie within 1 meV of each other. Near the zone-boundary point k = (0.5, 0.5, 0) they have no splitting that is linear in k, or one with a coefficient under 0.05 eV Å. The fit gives about 0.018, which is too small to be resolved here."]}, "run_times": {"this_property": ["r²SCAN single point, 2 runs (60 atoms): 11 s (16 k-points) and 26 s (72 k-points) on 16 vCPUs (Intel Xeon).", "r²SCAN single point with band energies, 3 runs (60 atoms, 16 k-points): from 22 s (bands at 11 k-points) to 62 s (bands at 69 k-points) on 16 vCPUs (Intel Xeon), summing to 2.2 min.", "r²SCAN+SOC single point with band energies (60 atoms, 16 k-points, with a search for the band edges over many further k-points): 3.3 min on 16 vCPUs (Intel Xeon).", "Together these used 97 vCPU-minutes."]}}